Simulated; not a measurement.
{"formula": "NiAsF", "space_group": "P2/m", "property": "altermagnetism and spin splitting", "method": {"name": "r²SCAN", "program": "dft", "known_error": "Its classing of a given order agreed with a second analysis for all 137 antiferromagnets in our tests, so it is as sure as the calculated order and structure."}, "notes": ["The remaining notes are on the crystal's structure and ground state.", "Without a U, r²SCAN can turn an insulating oxide or halide with moments into a metal.", "r²SCAN can give a metal moments that are too large, or that the real one lacks, and can choose the wrong order."], "values": {"is_altermagnet": false, "largest_spin_moment_within_a_sphere_μB": 1.51}, "structure": {"cell": {"a": 5.098, "b": 2.916, "c": 5.921, "beta": 103.4}, "sites": [["Ni", "1a", 0, 0, 0], ["Ni", "1h", 0.5, 0.5, 0.5], ["As", "2m", 0.2024, 0, 0.6526], ["F", "2n", 0.2468, 0.5, 0.1597]], "relaxed_in": "r²SCAN", "starting_structure": "a calculated one from the Open Quantum Materials Database"}, "ground_state": {"method": "r²SCAN", "program": "dft", "energy_above_hull_meV_per_atom": 214, "magnetic_order": "antiferromagnetic"}, "notes_on_the_results": {"notes": ["In the calculated order, spins are parallel out to 2.92 Å, and opposed in all of the Ni1–Ni2 pairs at 3.73 Å and in none at 4.57 Å. An element's sites are numbered as they come in the structure. The real crystal's pattern can be another.", "It isn't an altermagnet, since a translation takes one spin's atoms to the other's, which makes the two spins' bands the same at every k-point. None of the orders that were searched is one."]}}